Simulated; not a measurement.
{"formula": "NaBiSe2", "space_group": "R-3m", "property": "refractive index and optical absorption", "method": {"name": "r²SCAN+rVV10 by independent particles, moved to HSE06's gap, without excitons, local fields, phonons or spin–orbit coupling", "program": "dft", "known_error": "In our tests on 54 crystals with direct gaps over 1.2 eV, it missed the refractive index measured below the gap by 3% on average, while Abbe numbers were about a quarter too high, and absorption near the edge was often only half the measured."}, "notes": ["If p, d or f levels of Bi form a band edge, spin–orbit coupling mixes them, which can brighten a weak or forbidden transition, though not one that parity forbids, and can shrink the spread between polarisations.", "The onsets share the error of HSE06's gap. In our tests on 56 compounds of Tl, Pb or Bi, HSE06 without spin–orbit coupling missed the measured gap by 0.5 eV on average, and was usually too wide.", "Coordinates of k are in the reciprocal axes of the conventional cell.", "The remaining notes are on the crystal's structure and ground state.", "Without spin–orbit coupling, the gap in r²SCAN+rVV10 of a compound of Pb, Bi or Po can be far wider than the real one, as it is in PbTe and Bi₂Te₃.", "With spin–orbit coupling a gap in r²SCAN+rVV10 is usually too narrow, so it needn't be nearer the real one than the gap without."], "caution": "Some of these results are doubtful; see the notes after them.", "values": {"refractive_index_at_long_wavelengths": 3.17, "electronic_permittivity": 10.0, "refractive_index_at_589_nm": 3.82, "refractive_index_at_589_nm_by_polarisation": {"across c": 3.99, "along c": 3.45}, "birefringence_at_long_wavelengths": 0.263, "birefringence_at_589_nm": 0.537, "abbe_number": null, "onset_of_direct_absorption_at_1_per_μm_eV": 2.15, "onset_above_band_gap_eV": 0.45, "onset_of_direct_absorption_at_10_per_μm_eV": 2.42, "direct_absorption_at_589_nm_per_μm": 0.87, "efficiency_of_an_ideal_solar_cell_0.5_μm_thick_by_direct_absorption_percent": 17.5}, "structure": {"cell": {"a": 4.177, "c": 20.964}, "sites": [["Na", "3a", 0, 0, 0], ["Bi", "3b", 0, 0, 0.5], ["Se", "6c", 0, 0, 0.2475]], "relaxed_in": "r²SCAN+rVV10", "starting_structure": "a calculated one from the Materials Project"}, "ground_state": {"method": "r²SCAN+rVV10", "program": "dft", "energy_above_hull_meV_per_atom": 0, "magnetic_order": "none"}, "notes_on_the_results": {"notes": ["Every transition is moved up by 0.25 eV, which makes the least direct gap 1.83 eV, as in HSE06. The band gap in HSE06 is 1.70 eV, and without phonons nothing is absorbed between the two.", "The transition across r²SCAN+rVV10's least direct gap, at the zone-boundary point k = (0, 0, 1.5), is weak: its Kane energy 2|p|²/m is 0.71 eV, as a mean over polarisations (0.00 across c and 2.1 along c). The first transition at that point whose mean Kane energy is 1 eV or more lies 0.50 eV higher.", "Direct absorption that is under 1 per μm, but can still matter in a thick piece, begins at the least direct gap of 1.83 eV.", "Some polarisation reaches 1 per μm at 1.89 eV, and at 2.28 eV all of them do, a spread of 0.39 eV. By axis, it is first reached at 2.28 eV across c and 1.89 eV along c.", "Up to 9 eV, the mean ε₂, smoothed by 0.1 eV, has peaks of 26 at 3.8 eV and 4.4 at 8.6 eV.", "Light of 589 nm lies above the direct gap, so the index there is the real part of a complex one, which we haven't tested and which can change fast with the wavelength. The mean index rises by 0.6130 from 656 to 486 nm, for an Abbe number of 4.6, which doesn't count, since the crystal absorbs at or near those wavelengths.", "Sunlight (AM1.5G) offers 22.5 mA/cm² above the band gap of 1.70 eV, of which a film 500 nm thick on a mirror, with no reflection at its front, absorbs 13.7 by direct transitions. With only the radiative loss of a perfect absorber with that gap, a film's efficiency would be 17.5%.", "Spin–orbit coupling, which is left out, narrows the least direct gap by 0.66 eV, and may move the onsets by as much. The absorption at 589 nm could then be much stronger. A solar cell's efficiency could be far from this one.", "The remaining notes are on the crystal's structure and ground state.", "Learned potentials relaxed some other structures of this formula and put them higher, and DFT didn't calculate them, so one may still be lower."]}, "run_times": {"this_property": ["HSE06 single point with band energies (4 atoms, 196 k-points, bands at 1 k-point): 19 s on 16 vCPUs (Intel Xeon).", "r²SCAN+rVV10 single point with independent-particle optics, 2 runs (4 atoms, 196 k-points): 5 s (1 k-point for the optics, 8 empty bands) and 6.4 min (20 empty bands, k·p interpolation between the k-points) on 4 vCPUs (AMD EPYC).", "Together these used 31 vCPU-minutes."]}}